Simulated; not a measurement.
{"material": "amorphous SiO₂/largely crystalline HfO₂ with an oxide layer of 75% Tb and 25% Ca", "family": "dipole layers between amorphous silica and largely crystalline hafnia", "design": {"dopant": "Tb", "codopant": "Ca", "share": 25}, "added_cations_1e14_per_cm2": {"Ca": 1.81, "Tb": 5.44}, "method": "Learned potentials made this structure. NEP89 quenched the two films, and PET-MAD relaxed them, and then, with every mass set to 25 u, melted the middle of the stack at 5000 K, held it at 3200 K for 4.5 ps, cooled it to 1400 K in 9 ps and then to 100 K, and relaxed it. r²SCAN in our DFT code at 500 eV (PAW, Γ point, dipole correction) then relaxed it for up to 12 steps, towards 0.12 eV/Å. Atoms tagged 0 stayed where the potentials put them, and those tagged 2 moved as one body. The undoped stacks' and crystalline oxides' values were calculated beforehand in our DFT code, with the same PAW files. A threshold shift is the vacuum step of a blank, which is the same stack with a layer of HfO₂, less this stack's. The learned potential is poor for open 4f shells, so it melted Y in place of Tb, and only the DFT relaxation tells the two apart. There Tb is trivalent, with its 4f electrons held in the core, so their levels are left out of the gap.", "check_against_measurements": "This method missed its check: for six elements, differences between mean shifts were 0.32 V off, where 0.25 was allowed and predicting no change gives 0.44. That supports a large change's direction, and not its size. The other quantities are unchecked. No measured shift was compared for Ca. No measured shift was compared for Tb.", "limits": "There is no silicon channel, gate metal or fixed charge, and the layer was put at the interface by hand. The potentials have no explicit long-range electrostatics. PET-MAD's energies favour large dipoles more than r²SCAN's do, so it probably exaggerates differences between layers. The slab's free faces can set its gap. The melt's height is fixed by an assumed volume for each oxide, which the added thickness mostly repeats.", "note": "This is one small glass. Its step scatters from glass to glass by 0.6 to 1.2 V, depending on the layer, so only the mean of many is a prediction. A state's shares are as our DFT code divides it among the atoms, and another division would give other shares.", "caution": "Some of these results are doubtful; see the notes after them.", "zero_of_the_shifts": "The blank only adds HfO₂ to HfO₂, which should shift nothing, yet its vacuum step lies 0.26 ± 0.05 V from that of the stack with no layer, for an unknown cause. So the zero of these shifts is unsure by about that much, and those from the blank were mostly more negative than the measured ones.", "threshold_shift_of_all_cells_V": {"mean": -0.544, "standard_error": 0.074, "cells": 127, "mean_from_the_stack_with_no_layer": -0.282}, "r2SCAN": {"vacuum_step_hafnia_less_silica_eV": -1.911, "slab_gap_eV": 3.804, "highest_filled_state_shares": {"Si": 0.04, "O": 0.95, "Hf": 0.0, "Ca": 0.01, "Tb": 0.0}, "lowest_empty_state_shares": {"Si": 0.0, "O": 0.4, "Hf": 0.6, "Ca": 0.0, "Tb": 0.0}, "threshold_shift_V": 0.059, "largest_force_left_eV_per_angstrom": 0.083, "dopants": {"Ca": {"effective_coordination_number": 5.49, "oxygen_bond_angstrom": 2.399, "share_of_its_oxygens_on_Si": 0.58, "share_of_its_oxygens_on_Hf": 0.42}, "Tb": {"effective_coordination_number": 5.08, "oxygen_bond_angstrom": 2.25, "share_of_its_oxygens_on_Si": 0.67, "share_of_its_oxygens_on_Hf": 0.42}}, "Si_O_Si_bridges": 38, "oxygens_on_one_Si": 20, "O_O_bonds": 0}, "structure_from_the_learned_potentials": {"cell_angstrom": [10.5, 10.5, 29.0], "elements": "Si Si Si O O O O O Si O O O O O O O O O Si O Si O O O Si O O O O O Si O Si O O Si Si O Si Si Si O O O Si O O O Si O O Si O Si Si O O O O O O O O Si O O O Si Si O Si Si Hf O O Hf Hf O Hf O O O O O O Hf O Hf O Hf Hf O O Hf Hf O O O O Hf O O Hf O O O O Hf Hf Hf O Hf O O O O O Hf O O O O O Hf O Hf Hf O Hf O O O Hf O Hf O O O O O Hf O O O Ca Ca O O Tb Tb O O O O O Tb Tb O Tb O O Tb O", "tags": "1010001100100101101101001010101101011000111101100110110100011001010110001221222122211212222212121222111211211122111121211121212211112222212111211111111111111111111", "positions_angstrom": [[5.868, 5.49, 13.315], [5.356, 6.507, 5.858], [5.527, 1.595, 9.232], [4.18, 5.397, 5.697], [1.628, 4.806, 5.626], [1.114, 8.47, 7.792], [4.862, 2.642, 10.282], [7.832, 1.431, 14.063], [8.049, 5.33, 6.07], [6.78, 2.412, 8.523], [5.109, 8.785, 15.171], [6.089, 2.103, 6.006], [2.906, 4.525, 7.922], [3.432, 3.045, 12.467], [0.042, 10.028, 5.994], [9.853, 3.088, 16.134], [6.494, 4.647, 14.586], [6.75, 5.894, 5.265], [2.858, 5.595, 9.168], [1.099, 0.379, 15.373], [1.043, 8.726, 6.2], [5.458, 7.889, 9.771], [2.514, 9.02, 5.641], [9.442, 9.755, 8.326], [0.507, 1.84, 9.51], [4.476, 9.098, 7.544], [3.389, 9.971, 13.658], [7.927, 3.803, 6.579], [0.833, 2.023, 13.04], [8.487, 1.21, 6.775], [0.286, 4.799, 10.415], [0.798, 3.395, 9.769], [0.017, 8.71, 8.95], [0.11, 4.975, 12.016], [3.513, 2.834, 5.985], [0.552, 1.057, 11.769], [1.467, 10.145, 16.745], [0.571, 7.324, 5.54], [4.574, 1.642, 6.358], [4.758, 7.742, 8.378], [6.744, 1.194, 15.264], [8.516, 9.297, 11.389], [6.13, 0.384, 10.062], [6.611, 2.425, 16.276], [0.358, 5.767, 5.979], [9.801, 1.495, 10.702], [0.534, 9.019, 10.444], [5.62, 6.753, 7.441], [9.351, 6.058, 8.505], [1.39, 5.855, 9.87], [9.304, 5.0, 9.725], [4.083, 9.208, 5.964], [3.689, 4.956, 10.407], [0.102, 6.111, 13.223], [9.804, 0.37, 7.198], [9.542, 7.455, 9.245], [4.896, 7.964, 5.239], [0.142, 5.61, 7.6], [4.504, 1.344, 7.962], [6.004, 9.788, 12.804], [1.554, 6.355, 13.867], [0.369, 1.413, 7.902], [4.37, 0.25, 5.54], [4.333, 3.755, 11.325], [9.456, 5.36, 5.243], [10.112, 7.534, 12.563], [3.315, 7.041, 8.545], [10.018, 8.908, 11.738], [4.975, 9.932, 14.009], [8.207, 6.273, 7.391], [3.06, 4.377, 6.298], [7.349, 2.369, 6.987], [6.403, 8.592, 16.851], [9.931, 5.289, 23.705], [6.434, 8.096, 23.76], [8.355, 10.412, 19.6], [1.184, 9.247, 23.329], [9.933, 0.039, 23.706], [8.182, 3.997, 23.334], [2.987, 3.929, 19.622], [1.183, 7.778, 21.939], [1.181, 5.253, 21.747], [2.931, 5.29, 23.7], [2.975, 6.398, 16.312], [1.132, 6.669, 18.217], [2.933, 1.414, 22.23], [8.792, 6.216, 17.852], [8.185, 9.246, 23.333], [6.43, 2.847, 23.761], [6.432, 1.41, 22.236], [1.182, 3.998, 23.328], [8.18, 2.526, 21.947], [6.417, 0.77, 19.944], [2.933, 6.664, 22.23], [8.113, 5.189, 19.598], [4.691, 0.003, 21.748], [9.99, 9.185, 20.03], [2.934, 8.1, 23.756], [4.688, 5.254, 21.749], [4.683, 3.997, 23.331], [1.76, 0.904, 17.814], [2.955, 6.43, 20.053], [1.156, 10.397, 19.656], [8.183, 7.776, 21.944], [8.261, 1.312, 18.17], [9.864, 6.495, 20.151], [8.182, 5.25, 21.75], [3.111, 7.514, 18.138], [9.845, 7.748, 18.541], [3.03, 2.68, 17.954], [4.685, 7.778, 21.942], [9.93, 1.411, 22.233], [2.566, 8.977, 16.57], [6.443, 3.75, 19.864], [4.599, 1.279, 18.143], [4.841, 3.778, 17.864], [8.182, 0.001, 21.751], [6.42, 2.384, 18.321], [6.432, 5.288, 23.708], [10.058, 1.268, 19.914], [6.809, 6.649, 12.764], [4.696, 6.316, 18.128], [1.181, 0.003, 21.746], [9.757, 2.765, 18.203], [9.936, 8.099, 23.756], [4.446, 10.39, 19.577], [4.686, 9.247, 23.331], [1.18, 2.526, 21.939], [1.23, 5.1, 19.611], [2.931, 3.129, 15.937], [7.134, 10.293, 16.005], [4.966, 8.937, 18.221], [6.434, 6.661, 22.234], [4.683, 2.528, 21.941], [9.932, 6.662, 22.232], [6.433, 0.037, 23.709], [2.934, 0.04, 23.699], [1.149, 3.725, 17.987], [2.931, 2.85, 23.754], [7.974, 8.864, 18.334], [4.793, 5.055, 19.652], [2.86, 1.138, 20.124], [9.933, 2.849, 23.758], [2.721, 9.132, 19.449], [1.26, 4.887, 15.844], [7.466, 0.858, 11.694], [6.49, 6.329, 20.13], [4.489, 6.096, 14.002], [9.914, 1.534, 14.675], [8.178, 5.045, 15.919], [5.592, 4.432, 12.101], [9.882, 4.019, 19.77], [1.607, 1.062, 10.499], [9.752, 5.57, 14.508], [8.026, 3.849, 17.958], [4.859, 5.256, 16.122], [3.07, 7.729, 14.578], [0.284, 9.458, 17.656], [6.619, 8.245, 11.416], [5.209, 0.98, 14.614], [6.658, 6.72, 16.314], [2.99, 1.784, 14.076], [0.102, 10.208, 12.597]]}, "structure_after_r2SCAN": {"cell_angstrom": [10.5, 10.5, 29.0], "elements": "Si Si Si O O O O O Si O O O O O O O O O Si O Si O O O Si O O O O O Si O Si O O Si Si O Si Si Si O O O Si O O O Si O O Si O Si Si O O O O O O O O Si O O O Si Si O Si Si Hf O O Hf Hf O Hf O O O O O O Hf O Hf O Hf Hf O O Hf Hf O O O O Hf O O Hf O O O O Hf Hf Hf O Hf O O O O O Hf O O O O O Hf O Hf Hf O Hf O O O Hf O Hf O O O O O Hf O O O Ca Ca O O Tb Tb O O O O O Tb Tb O Tb O O Tb O", "tags": "1010001100100101101101001010101101011000111101100110110100011001010110001221222122211212222212121222111211211122111121211121212211112222212111211111111111111111111", "positions_angstrom": [[6.334, 5.656, 12.876], [5.356, 6.507, 5.858], [5.57, 1.519, 9.202], [4.18, 5.397, 5.697], [1.628, 4.806, 5.626], [1.114, 8.47, 7.792], [4.973, 2.52, 10.336], [8.189, 1.675, 13.677], [8.049, 5.33, 6.07], [6.78, 2.412, 8.523], [5.572, 8.94, 14.908], [6.089, 2.103, 6.006], [2.906, 4.525, 7.922], [3.77, 3.318, 12.486], [0.042, 10.028, 5.994], [10.401, 3.22, 15.833], [6.962, 4.834, 14.158], [6.75, 5.894, 5.265], [2.908, 5.597, 9.15], [1.586, 0.55, 15.058], [1.043, 8.726, 6.2], [5.408, 7.896, 9.788], [2.514, 9.02, 5.641], [9.442, 9.755, 8.326], [0.647, 1.892, 9.44], [4.476, 9.098, 7.544], [3.818, 10.122, 13.413], [7.927, 3.803, 6.579], [1.17, 2.152, 12.871], [8.487, 1.21, 6.775], [0.351, 4.824, 10.362], [0.879, 3.453, 9.668], [0.017, 8.71, 8.95], [0.208, 5.024, 11.96], [3.513, 2.834, 5.985], [0.86, 1.135, 11.665], [2.004, 10.312, 16.404], [0.571, 7.324, 5.54], [4.574, 1.642, 6.358], [4.758, 7.742, 8.378], [7.181, 1.394, 14.928], [8.843, 9.568, 11.328], [6.281, 0.282, 9.912], [7.173, 2.651, 15.932], [0.358, 5.767, 5.979], [10.029, 1.542, 10.684], [0.723, 9.031, 10.349], [5.62, 6.753, 7.441], [9.351, 6.058, 8.505], [1.463, 5.885, 9.869], [9.344, 4.997, 9.72], [4.083, 9.208, 5.964], [3.837, 4.947, 10.297], [0.443, 6.24, 13.05], [9.804, 0.37, 7.198], [9.524, 7.466, 9.265], [4.896, 7.964, 5.239], [0.142, 5.61, 7.6], [4.504, 1.344, 7.962], [6.414, 9.98, 12.585], [1.976, 6.445, 13.478], [0.369, 1.413, 7.902], [4.37, 0.25, 5.54], [4.599, 3.837, 11.213], [9.456, 5.36, 5.243], [10.357, 7.663, 12.5], [3.315, 7.041, 8.545], [10.288, 9.041, 11.694], [5.393, 10.107, 13.784], [8.207, 6.273, 7.391], [3.06, 4.377, 6.298], [7.349, 2.369, 6.987], [6.944, 8.737, 16.471], [10.502, 5.489, 23.313], [7.005, 8.296, 23.368], [8.92, 10.577, 19.2], [1.755, 9.447, 22.937], [10.504, 0.239, 23.314], [8.752, 4.196, 22.942], [3.556, 4.135, 19.296], [1.754, 7.977, 21.547], [1.752, 5.453, 21.355], [3.502, 5.489, 23.308], [3.464, 6.573, 15.905], [1.672, 6.841, 17.823], [3.504, 1.613, 21.838], [9.306, 6.385, 17.503], [8.756, 9.446, 22.942], [7.0, 3.046, 23.369], [7.003, 1.61, 21.844], [1.753, 4.197, 22.937], [8.751, 2.726, 21.555], [6.994, 0.958, 19.559], [3.504, 6.863, 21.839], [8.673, 5.368, 19.232], [5.262, 0.202, 21.356], [10.546, 9.354, 19.662], [3.504, 8.299, 23.364], [5.259, 5.453, 21.357], [5.254, 4.197, 22.939], [2.332, 1.069, 17.455], [3.514, 6.638, 19.663], [1.716, 10.559, 19.282], [8.754, 7.976, 21.553], [8.846, 1.467, 17.775], [10.432, 6.685, 19.771], [8.753, 5.45, 21.358], [3.651, 7.696, 17.73], [10.383, 7.913, 18.164], [3.605, 2.846, 17.678], [5.256, 7.977, 21.55], [10.501, 1.611, 21.841], [3.091, 9.147, 16.208], [7.003, 3.936, 19.527], [5.18, 1.435, 17.761], [5.417, 3.941, 17.55], [8.753, 0.201, 21.359], [6.99, 2.56, 17.988], [7.003, 5.487, 23.316], [10.63, 1.448, 19.536], [7.254, 6.797, 12.264], [5.206, 6.474, 17.7], [1.752, 0.202, 21.355], [10.337, 2.935, 17.889], [10.507, 8.298, 23.365], [5.015, 10.558, 19.186], [5.257, 9.447, 22.939], [1.751, 2.726, 21.548], [1.792, 5.293, 19.241], [3.498, 3.34, 15.694], [7.672, 10.499, 15.626], [5.542, 9.092, 17.869], [7.005, 6.86, 21.842], [5.254, 2.728, 21.549], [10.503, 6.862, 21.84], [7.004, 0.237, 23.318], [3.505, 0.24, 23.307], [1.714, 3.891, 17.675], [3.502, 3.049, 23.363], [8.533, 9.045, 17.936], [5.36, 5.26, 19.26], [3.432, 1.338, 19.723], [10.504, 3.048, 23.366], [3.284, 9.322, 19.06], [1.741, 5.053, 15.551], [7.711, 1.117, 11.443], [7.049, 6.538, 19.732], [4.973, 6.294, 13.577], [10.244, 1.593, 14.476], [8.595, 5.125, 15.618], [5.973, 4.536, 11.732], [10.45, 4.212, 19.434], [1.831, 1.141, 10.339], [10.245, 5.786, 14.438], [8.592, 3.989, 17.654], [5.305, 5.354, 15.696], [3.516, 7.846, 14.13], [0.82, 9.64, 17.311], [6.932, 8.514, 11.047], [5.609, 1.149, 14.419], [7.158, 6.864, 15.955], [3.34, 1.894, 13.94], [0.512, 10.283, 12.522]]}, "notes_on_the_results": {"known_limit": "Where our DFT code holds a lanthanide's 4f shell in the core, it uses pslibrary's PAW files with an added f projector. That projector was set by agreement with VASP, so a repeat in VASP isn't wholly independent. "}, "run_times": ["melt and quench of 2 cells with the learned potential PET-MAD, 64 runs (163 atoms): 2,043 to 5,479 s each on 4 vCPUs (AMD EPYC, Intel Xeon).", "r²SCAN relaxation in our DFT code, 127 runs (163 atoms): 131 to 1,026 s each on 16 vCPUs (AMD EPYC, Intel Xeon).", "HSE06 single point in our DFT code, 4 runs (163 atoms): 568 to 912 s each on 16 vCPUs (AMD EPYC, Intel Xeon)."]}